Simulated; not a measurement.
{"formula": "SrAu2SnS4", "space_group": "I222", "property": "relaxed structure and formation energy", "method": {"name": "r²SCAN+rVV10", "program": "our DFT code", "known_error": "On layered crystals in our tests, it missed measured formation enthalpies by 0.08 eV per atom and volumes by 1.9% on average. Its competing phases and elements may have used one too. Put on one zero, their energies agreed within 0.13 meV per atom in nine of ten, but about one magnetic run in fifty ended in another state."}, "notes": ["A learned potential took the relaxation's first steps, and DFT finished it. No distortion of lower symmetry was looked for, except any that an order of spins or orbitals brings, so the crystal may be unstable against one.", "The values with spin–orbit coupling rest on a further run, with no atom moved. All the others leave it out. In our tests on six compounds, our DFT code and VASP differed by 0.01 eV per atom on average in the coupling's effect on the formation energy.", "The hull is built from a list of measured and predicted phases of these elements, in the same method. Most of those were relaxed by a learned potential and then loosely by DFT, which in a few left the potential's cell as it was.", "In our tests the cohesive energies of 22 transition metals missed by 0.4 eV per atom on average, and a compound carries its elements' errors in proportion.", "Our list of phases has no other structure of this formula, so none was compared."], "caution": "Some of these results are doubtful; see the notes after them.", "values": {"formation_energy_eV_per_atom": -0.803, "energy_above_hull_meV_per_atom": 57, "cohesive_energy_eV_per_atom": 3.97, "band_gap_eV": 1.05, "gap_is_direct": false, "least_direct_gap_eV": 1.5, "density_g_per_cm3": 6.07, "volume_Å3_per_atom": 24.9, "magnetic_order": "none", "formation_energy_with_spin_orbit_eV_per_atom": -0.791, "band_gap_with_spin_orbit_eV": 0.99, "least_direct_gap_with_spin_orbit_eV": 1.45, "dimensions_of_bonding": 2, "is_polar": false, "nearest_neighbours_Å": {"Au–S": 2.32, "Sn–S": 2.43, "Sr–S": 3.05}, "neighbours": {"Sr": "8 S (4 at 3.05 and 4 at 3.56 Å)", "Au": "4 S (2 at 2.32 and 2 at 3.11 Å, the nearest two 179° apart) and 1 Au at 2.97 Å [AuS₄, with angles of 82, 98, 148 and 179°]", "Sn": "4 S at 2.43 Å [SnS₄ tetrahedron]", "S": "2 Au at 2.32 and 3.11 Å, 1 Sn at 2.43 Å and 2 Sr at 3.05 and 3.56 Å"}, "shortest_distances_of_other_pairs_Å": {"Au–Sn": 3.58, "Sr–Sn": 3.8, "Sr–Au": 4.0}, "lowest_mixture_of_other_formulas": [{"formula": "SrSnS3", "space_group": "Pnma", "share_of_atoms": 0.625, "formation_energy_eV_per_atom": -1.339, "structure_is_from": "the Materials Project"}, {"formula": "AuS", "space_group": "C2/m", "share_of_atoms": 0.25, "formation_energy_eV_per_atom": -0.089, "structure_is_from": "our own calculations"}, {"formula": "Au", "share_of_atoms": 0.125}], "energy_above_that_mixture_meV_per_atom": 57}, "structure": {"cell": {"a": 6.514, "b": 7.61, "c": 8.038}, "sites": [["Sr", "2a", 0, 0, 0], ["Au", "4h", 0.5, 0.3048, 0], ["Sn", "2d", 0, 0.5, 0], ["S", "8k", 0.212, 0.3086, 0.83]], "relaxed_in": "r²SCAN+rVV10", "before_relaxation": {"source": "a calculated one, made by putting other elements into a structure from the Materials Project or the Crystallography Open Database and relaxing it with the learned potential PET-OMat", "space_group": "I222", "cell": {"a": 6.558, "b": 7.721, "c": 8.502}, "sites": [["Sr", "2a", 0, 0, 0], ["Au", "4h", 0.5, 0.302, 0], ["Sn", "2d", 0, 0.5, 0], ["S", "8k", 0.2115, 0.3041, 0.8409]]}}, "notes_on_the_results": {"notes": ["Through its 8 S, Sr shares edges with 8 Au and 2 Sn, and corners with 8 Sr and 4 Sn. Through its 4 S, Au shares edges with 4 Sr, and corners with 4 Au (Au–S–Au 149°) and 4 Sn. Through its 4 S, Sn shares edges with 2 Sr, and corners with 4 Sr and 8 Au.", "The strongest bonds, judged by their lengths, form layers, and the shortest contact between those is Au–S at 3.11 Å. The longer bonds between the layers would make it count as three-dimensional if all were about 0.1 Å shorter, so calling it layered says little about how firmly the layers hold.", "The formation energy is relative to fcc Sr (ferromagnetic in r²SCAN+rVV10, unlike the real metal; the moments lower that metal by about 8 meV per Sr atom), fcc Au, grey Sn and orthorhombic S₈.", "No moments survive from a start with parallel spins.", "The band gap is indirect, from the zone-boundary point k = (0, 0, 1) to Γ. The least direct gap lies at the zone-boundary point k = (0, 0, 1). Here k is in the reciprocal axes of the conventional cell.", "At its size, the gap in r²SCAN+rVV10 is typically 20 to 40% too narrow, by our tests, and can be under half the real one."]}, "run_times": {"relaxation_and_ground_state": ["Our DFT code, r²SCAN+rVV10 single point, 2 runs (8 atoms): 11 s (45 k-points, spin-polarised) and 13 s (3×3×3 k-mesh) on 4 vCPUs (Intel Xeon).", "Our DFT code, r²SCAN+rVV10 relaxation, 2 runs (8 atoms): 20 s (192 k-points, 5 steps) and 21 s (45 k-points, 7 steps) on 4 vCPUs.", "Our DFT code, r²SCAN+rVV10 single point with band energies, 2 runs (8 atoms, 45 k-points): 6 s (bands at 8 k-points) and 20 s (bands at 51 k-points) on 4 vCPUs (Intel Xeon).", "Our DFT code, r²SCAN+rVV10+SOC single point with band energies (8 atoms, 3×3×3 k-mesh, bands at 10 k-points): 16 s on 4 vCPUs (Intel Xeon 6975P-C).", "Together these used 7.1 vCPU-minutes."]}}